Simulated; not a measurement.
{"formula": "Cu6Zn3As4S12", "space_group": "R3", "property": "surface energy and band edges", "of": {"face": "(1 0 -1 1)", "terminations": ["AsS, with As at 0.49 Å beneath it as cut", "S, with Cu at 0.34 Å and Zn at 0.82 Å beneath it as cut"]}, "method": {"name": "r²SCAN on a slab, with HSE06 for the band edges that are marked so", "program": "dft", "known_error": "In our tests on ten faces, ionisation energies were on average 0.4 eV off in HSE06 and 0.8 in r²SCAN, and up to 1.1 and 1.7 too low (MgO), and seven faces' affinities 0.3 and 0.4 eV off on average, and up to 0.9 and 1.2; the surface energy is untested."}, "notes": ["The band edges given are the crystal's own.", "Broken As–S bonds may be left dangling, and a face that rebonds can have a far lower energy and other band edges.", "The surface stress is rough: in our test on one face of a metal, it went from 0.8 to 1.9 N/m with the mesh and the thickness.", "The cut breaks 4.5 As–S (2.25 to 2.36 Å), 4.5 Cu–S (2.28 to 2.32 Å) and 1.5 Zn–S (2.35 Å) bonds per nm², for the two new faces together.", "The slab's two sides differ, so its energy and stress are their means, and any pair of numbers is in the order of the terminations.", "The slab is bare and stoichiometric. A learned potential (PET-OMat) chose its cut and starting positions, from which r²SCAN relaxed it, with its middle held. A reconstruction may have been missed.", "The remaining notes are on the crystal's structure and ground state.", "r²SCAN puts Cu's and Ag's filled d levels too high, so such a compound's gap is typically 0.6 to 1.1 eV too narrow, and can close."], "caution": "Some of these results are doubtful; see the notes after them.", "values": {"mean_surface_energy_J_per_m2": 0.61, "ionisation_energy_eV": [5.77, 5.9], "electron_affinity_eV": [4.85, 4.98], "ionisation_energy_hse06_eV": [6.17, 6.28], "electron_affinity_hse06_eV": [4.53, 4.64], "work_function_eV": [5.71, 5.84], "mean_tensile_surface_stress_averaged_over_directions_N_per_m": 0.8, "outer_atoms_move_out_from_slab_middle_A": [{"As": -0.15, "S": 0.21}, {"S": 0.1}]}, "structure": {"cell": {"a": 13.43, "c": 9.141}, "sites": [["Cu", "9b", 0.037, 0.592, 0], ["Cu", "9b", 0.0526, 0.1674, 0.6776], ["Zn", "9b", 0.1067, 0.3584, 0.9963], ["As", "3a", 0, 0, 0.3121], ["As", "9b", 0.1629, 0.1168, 0.9969], ["S", "9b", 0.0311, 0.5977, 0.7501], ["S", "9b", 0.0453, 0.1694, 0.4274], ["S", "9b", 0.1052, 0.3551, 0.7393], ["S", "9b", 0.1921, 0.1317, 0.7541]], "relaxed_in": "r²SCAN", "starting_structure": "a calculated one from the Materials Cloud three-dimensional crystals database, as copied in the data set Massive Atomic Diversity", "slab": {"atoms": 75, "thickness_A": 21.6, "surface_cell": {"a": 8.33, "b": 8.33, "gamma": 107.4}}}, "ground_state": {"method": "r²SCAN", "program": "dft", "energy_above_hull_meV_per_atom": 32, "magnetic_order": "none"}, "notes_on_the_results": {"notes": ["Relaxing moves Cu atoms by up to 1.0 Å, so the values are of a face that has rearranged, and may no longer end as it was cut.", "The slab has next to no gap, because its faces have states of their own or charge passes between them. Moments or a larger reconstruction could open a gap and lower the energy.", "HSE06 was run on a mesh that is coarse for a slab with no gap, so its band edges are less sure.", "Another cut of this face gives 0.64 J/m², as the mean of its two sides."]}, "run_times": {"this_property": ["The learned potential PET-OMat, first guess at the structure, which DFT may not use (25 atoms): 10 s on 4 vCPUs (Intel Xeon).", "The learned potential PET-OMat, screening and relaxations of candidate slabs, 5 runs: from 66 s (at most 128 atoms, 1 face) to 7.5 min (at most 128 atoms, 13 faces) on 16 vCPUs (AMD EPYC), summing to 16 min.", "r²SCAN single point, 33 runs: from 18 s (50 atoms, 4 k-points, cell with vacuum) to 9.8 min (125 atoms, 35 k-points, cell with vacuum) on 16 vCPUs (AMD EPYC), summing to 1.8 h.", "r²SCAN single point, 4 runs (25 atoms): from 52 s (36 k-points) to 64 s (45 k-points) on 4 vCPUs (AMD EPYC), summing to 3.8 min.", "r²SCAN relaxation in a fixed cell, 13 runs (cell with vacuum): from 31 s (50 atoms, 4 k-points, 6 steps) to 11 min (125 atoms, 15 k-points, 6 steps) on 16 vCPUs (AMD EPYC), summing to 39 min.", "r²SCAN single point with band energies, 4 runs (cell with vacuum): from 2.2 min (75 atoms, 9 k-points, bands at 17 k-points) to 15 min (125 atoms, 35 k-points, bands at 17 k-points) on 16 vCPUs (AMD EPYC), summing to 25 min.", "r²SCAN single point with band energies, 2 runs (25 atoms, bands at 1 k-point): 23 s (3×3×3 k-mesh) and 29 s (28 k-points) on 4 vCPUs (AMD EPYC).", "HSE06 single point with band energies (25 atoms, 28 k-points, bands at 2 k-points): 2.0 min on 16 vCPUs (AMD EPYC).", "HSE06 single point, 5 runs (cell with vacuum): from 1.9 min (50 atoms, 4 k-points) to 8.7 min (75 atoms, 6 k-points) on 16 vCPUs (AMD EPYC), summing to 22 min.", "Together these used 57 vCPU-hours.", "These runs were for 8 cuts of its faces together."]}}